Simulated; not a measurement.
{"formula": "CoCO3", "space_group": "R-3c", "property": "magnetic ground state among collinear orders", "method": {"name": "r²SCAN+U (U = 2.3 eV on Co)", "program": "dft", "known_error": "On oxides and halides with a U in our tests, it told rightly whether a magnet has a net moment or is an antiferromagnet in 158 of 184, missed measured ordered moments by 0.3 μB on average, and gave an order to 10 of 11 that really have none."}, "notes": ["The moments are spins alone, and a site's is that within a sphere whose radius is about 0.4 of its atom's shortest bond.", "In our tests on oxides, the gap in r²SCAN with a U missed measured ones by 0.5 eV on average, and was about as often too wide as too narrow."], "caution": "Some of these results are doubtful; see the notes after them.", "structure": {"cell": {"a": 4.673, "c": 14.861}, "sites": [["Co", "6b", 0, 0, 0], ["C", "6a", 0, 0, 0.25], ["O", "18e", 0.275, 0, 0.25]], "relaxed_in": "r²SCAN+U (U = 2.3 eV on Co)", "starting_structure": "a measured one from the Crystallography Open Database"}, "values": {"magnetic_order": "antiferromagnetic", "kind_of_order_is_decided_in_this_method": true, "net_moment_μB_per_formula_unit": 0.0, "site_moments_μB": {"Co": [2.64, -2.64]}, "list_of_orders": [{"order": "the ground state's order (spins opposed in all of the Co–Co pairs at 3.66 Å and none at 4.67 Å)", "energy_meV_per_magnetic_atom": -6.5}, {"order": "spins opposed in 2/3 of the Co–Co pairs at 3.66 Å and 2/3 at 4.67 Å", "energy_meV_per_magnetic_atom": -3.8}, {"order": "spins opposed in half of the Co–Co pairs at 3.66 Å and 2/3 at 4.67 Å", "energy_meV_per_magnetic_atom": -3.4}, {"order": "spins opposed in half of the Co–Co pairs at 3.66 Å and none at 4.67 Å", "energy_meV_per_magnetic_atom": -3.2}, {"order": "parallel spins", "energy_meV_per_magnetic_atom": 0}]}, "measured": ["The measured magnetic order is antiferromagnetic, canted, with a weak spontaneous moment (quoted by Moskvin, arXiv:1909.08342, 2019).", "A real order can be non-collinear, or repeat over a longer distance than any of the few arrangements that are calculated."], "ground_state": {"method": "r²SCAN+U", "program": "dft", "energy_above_hull_meV_per_atom": 0}, "notes_on_the_results": {"notes": ["By their coarse meshes of k-points, the list's energies can be several meV off.", "Spins are opposed in all of the Co–Co pairs at 3.66 Å and in none at 4.67 Å. The spins form alternating (001) layers, 2.5 Å apart.", "This is the lowest state found from seven collinear starts. The list's distances and energies, per Co, are from rougher runs with fewer k-points, on the structure relaxed from parallel spins. With the full k-points, and relaxed only where that promised a gain, this state lies 6.5 meV per Co below parallel spins. The list leaves out further states, from −3.0 up.", "The electrons with a U may settle in several states, and this is the lowest that a search found in this cell."]}}